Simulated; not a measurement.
{"material": "Cd on Ga₂AsSb(110)", "family": "semiconductors under one contact", "design": {"semiconductor": "Ga2AsSb", "face": "(110)", "contact": "Cd"}, "name": "Cd on Ga₂AsSb(110)", "semiconductor": "Ga2AsSb", "semiconductor_face": "(110)", "contact": "Cd", "contact_structure": "hcp", "contact_space_group": "P6_3/mmc", "spin": "none, so any magnetic order is left out", "terminating_element": null, "segregated_element": null, "method": "Periodic cells of alternating semiconductor and contact, each with two interfaces and its own orientation of the contact, which takes the strain. The learned potential PET-MAD chose each cell's endings and arrangement. Our DFT code then relaxed all but the semiconductor's middle in r²SCAN (PAW, 480 eV). A barrier joins r²SCAN's Fermi level to the bulk's HSE06 band edges through the electrostatic potential in that middle, with spin–orbit coupling in the valence edge. It and the interface energy are means of the cell's two interfaces. The interface energy is against the bulk semiconductor and the strained contact, whose strain energy is the learned potential's, at the chemical potentials given, which are in the middle of any range that is left free, and against the pure element for any added atoms. That with no reservoir has each cell at the potentials that favour it least, of those that the two crystals allow with the difference between the two mixed elements held as given. A relaxation has settled once its forces are under 0.12 eV/Å and the next step promises under 0.03 eV, or once they are under 0.35 eV/Å and two steps have gained under 0.03 eV.", "check_against_measurements": {"summary": "The calculated electron barriers were compared with 84 published values, for cleanly laid metals and a few silicides on 16 semiconductors, and their difference between two semiconductors under one contact was 0.42 eV off (root mean square), or 0.38 eV without two partly finished cases. Diamond, SiC, GaN and ZnO were then set aside, as their barriers had been 0.6 to 1.2 eV off in separate checks of changing the contact, and on the other eleven it was 0.30 eV off, against 0.58 eV for predicting none, with barriers that were 0.16 eV too low on average, and nearly 0.4 eV on ZnS, ZnTe and CdTe. The difference between two contacts on one III–V crystal was worse than predicting none, and so was that between two nitrides or other such compounds on Si or Ge. On Ge, counting a later comparison, six of the seven contacts that were calculated under 0.35 eV measure 0.49 to 0.60. The ordered alloys, InAs, GaSb, AlSb, AlP, BP, BAs, BeTe, CdSe, the polar faces of CdS, compound contacts on any of these but Si and Ge, hole barriers, interface energies and the effect of changing the face are unchecked.", "properties": {"electron barrier": {"bar": "missed, with an error in a change of 0.42 eV, against a bar of 0.40 and 1.50 for predicting no change, once two partly finished cases are counted", "least_change_taken_as_resolved": "0.45 eV"}}, "failed": {"a barrier's change between two contacts on one III–V crystal": "an error in a change of 0.22 eV, against a bar of 0.40 and 0.17 for predicting no change", "a barrier's change between two nitrides or other such compounds on Si or Ge": "an error in a change of 0.36 eV, against a bar of 0.40 and 0.26 for predicting no change"}}, "notes": ["arsenic's chemical potential is against its layers as r²SCAN relaxed them, which lie much further apart than in grey arsenic", "every interface is clean and at 0 K; the search lets the outer 3 to 4 Å of each crystal mix, which for a reactive metal can take up most or all of the contact, as that may be only 11 Å thick", "the search is short and can miss the lowest arrangement, and the barriers have no image lowering or band bending", "the k-mesh is shifted to leave out the zone's centre, so states at a band's very edge aren't sampled; a negative barrier means that the Fermi level lies in the band, and its size is rough", "VASP supplied the band edges' small steps from the k-mesh to the true extrema, and the spin–orbit shift", "the two mixed elements' chemical potentials differ as the energies of formation of GaAs and GaSb do, or as nearly as the contact allows", "Ga₂AsSb is an ordered crystal, which stands for the alloy with equal parts", "a parent compound's calculated gap is 0.2 to 0.4 eV too narrow, so this crystal's is probably narrower than the real alloy's"], "caution": "Some of these results are doubtful; see the notes after them.", "electron_barrier_eV": 0.25, "hole_barrier_eV": 0.16, "hse06_band_gap_eV": 0.41, "interface_energy_J_per_m2": 0.47, "interface_energy_with_no_reservoir_J_per_m2": 0.48, "values_are": "means over the cells", "cells_without_a_result": 0, "barrier_standard_error_eV": 0.08, "barrier_standard_error_is": "from the 0.14 eV by which such a contact's cells usually scatter", "chemical_potentials_against_the_elements_eV": {"Ga": -0.2, "As": -0.63, "Sb": -0.2, "Cd": 0.0}, "cells": [{"contact_face": "(10-10)", "contact_strains_percent": [-0.4, -3.6], "area_angstrom2": 98.6, "formula": "As24Cd55Ga51Sb28", "electron_barrier_eV": 0.23, "hole_barrier_eV": 0.18, "interface_energy_J_per_m2": 0.49, "k_mesh": [4, 2, 1], "largest_force_eV_per_angstrom": 0.066, "relaxation_settled": true, "thickest_mixed_layer_angstrom": 0.1, "contact_atoms": 55, "contact_atoms_over_3.6_angstrom_from_the_semiconductors": 36, "structure_from_the_learned_potential": {"lattice_angstrom": [[0.0, 5.905, 0.0], [-16.703, 0.0, 0.0], [-3.102, 1.555, 39.791]], "species": ["Cd", "Cd", "Cd", "Cd", "Cd", "Cd", "Cd", "Cd", "Cd", "Cd", "Cd", "Cd", "Cd", "Cd", "Cd", "Cd", "Sb", "Sb", "Sb", "Ga", "Ga", "Ga", "Sb", "As", "As", "As", "As", "Ga", "Ga", "Ga", "Ga", "Ga", "Ga", "Ga", "Ga", "Sb", "Sb", "Sb", "Sb", "As", "Ga", "As", "Ga", "As", "Ga", "As", "Ga", "Ga", "Sb", "Ga", "Sb", "Ga", "Sb", "Ga", "Sb", "As", "Ga", "As", "Ga", "As", "Ga", "As", "Ga", "Ga", "Sb", "Ga", "Sb", "Ga", "Sb", "Ga", "Sb", "As", "Ga", "As", "Ga", "As", "Ga", "As", "Ga", "Ga", "Sb", "Ga", "Sb", "Ga", "Sb", "Ga", "Sb", "As", "As", "As", "As", "Ga", "Ga", "Ga", "Ga", "Ga", "Ga", "Ga", "Ga", "Sb", "Sb", "Sb", "Sb", "As", "As", "As", "As", "Ga", "Ga", "Ga", "Ga", "Ga", "Ga", "Ga", "Ga", "Sb", "Sb", "Sb", "Sb", "Cd", "Cd", "Cd", "Cd", "Cd", "Cd", "Cd", "Cd", "Cd", "Cd", "Cd", "Cd", "Cd", "Cd", "Cd", "Cd", "Cd", "Cd", "Cd", "Cd", "Cd", "Cd", "Cd", "Cd", "Cd", "Cd", "Cd", "Cd", "Cd", "Cd", "Cd", "Cd", "Cd", "Cd", "Cd", "Cd", "Cd", "Cd", "Cd"], "cartesian_positions_angstrom": [[-9.698, 5.02, -16.042], [-4.332, 4.983, -15.798], [-15.287, 2.262, -15.623], [-15.269, 5.26, -15.742], [-3.879, 1.999, -15.598], [-9.544, 2.041, -15.83], [-6.728, 2.151, -14.274], [-11.741, 5.214, -13.99], [-12.341, 2.259, -13.919], [-2.303, 5.551, -13.762], [-6.844, 5.102, -13.975], [-0.361, 3.341, -13.438], [-9.303, 3.692, -13.341], [-14.378, 4.455, -13.114], [-4.319, 3.471, -13.058], [-0.049, 5.814, -11.713], [-2.266, 1.843, -11.726], [-14.575, 1.771, -11.742], [-10.385, 1.57, -11.631], [-4.167, 5.726, -11.46], [-8.409, 5.675, -11.536], [-12.576, 5.896, -11.391], [-6.276, 1.434, -11.536], [-0.002, 4.488, -9.385], [-12.529, 4.459, -9.357], [-4.144, 4.459, -9.324], [-8.359, 4.439, -9.372], [-14.644, 3.096, -9.443], [-10.445, 3.06, -9.429], [-2.047, 3.093, -9.378], [-6.253, 3.095, -9.418], [-16.691, 5.798, -7.3], [-12.532, 5.824, -7.284], [-8.356, 5.819, -7.296], [-4.175, 5.83, -7.268], [-14.616, 1.496, -7.346], [-2.075, 1.472, -7.322], [-10.444, 1.488, -7.323], [-6.266, 1.491, -7.332], [-12.527, 4.429, -5.22], [-14.615, 3.055, -5.22], [-8.351, 4.429, -5.22], [-10.439, 3.055, -5.22], [-4.176, 4.429, -5.22], [-6.264, 3.055, -5.22], [-16.703, 4.429, -5.22], [-2.088, 3.055, -5.22], [-12.527, 5.803, -3.132], [-14.615, 1.476, -3.132], [-8.351, 5.803, -3.132], [-10.439, 1.476, -3.132], [-4.176, 5.803, -3.132], [-6.264, 1.476, -3.132], [-16.703, 5.803, -3.132], [-2.088, 1.476, -3.132], [-12.527, 4.429, -1.044], [-14.615, 3.055, -1.044], [-8.351, 4.429, -1.044], [-10.439, 3.055, -1.044], [-4.176, 4.429, -1.044], [-6.264, 3.055, -1.044], [-16.703, 4.429, -1.044], [-2.088, 3.055, -1.044], [-12.527, 5.803, 1.044], [-14.615, 1.476, 1.044], [-8.351, 5.803, 1.044], [-10.439, 1.476, 1.044], [-4.176, 5.803, 1.044], [-6.264, 1.476, 1.044], [-16.703, 5.803, 1.044], [-2.088, 1.476, 1.044], [-12.527, 4.429, 3.132], [-14.615, 3.055, 3.132], [-8.351, 4.429, 3.132], [-10.439, 3.055, 3.132], [-4.176, 4.429, 3.132], [-6.264, 3.055, 3.132], [-16.703, 4.429, 3.132], [-2.088, 3.055, 3.132], [-12.527, 5.803, 5.22], [-14.615, 1.476, 5.22], [-8.351, 5.803, 5.22], [-10.439, 1.476, 5.22], [-4.176, 5.803, 5.22], [-6.264, 1.476, 5.22], [-16.703, 5.803, 5.22], [-2.088, 1.476, 5.22], [-4.178, 4.417, 7.293], [-16.707, 4.419, 7.297], [-8.352, 4.418, 7.292], [-12.53, 4.417, 7.291], [-14.62, 3.045, 7.316], [-2.091, 3.041, 7.324], [-10.44, 3.047, 7.313], [-6.264, 3.041, 7.323], [-4.181, 5.789, 9.37], [-12.533, 5.804, 9.356], [-8.358, 5.805, 9.359], [-16.708, 5.804, 9.368], [-2.094, 1.468, 9.432], [-6.268, 1.469, 9.431], [-14.617, 1.476, 9.415], [-10.448, 1.476, 9.409], [-4.184, 4.406, 11.441], [-16.691, 4.437, 11.448], [-8.377, 4.444, 11.437], [-12.533, 4.452, 11.445], [-2.075, 3.06, 11.53], [-6.296, 3.064, 11.526], [-14.613, 3.06, 11.507], [-10.452, 3.06, 11.501], [-4.193, 5.707, 13.537], [-8.417, 5.755, 13.547], [-12.542, 5.851, 13.503], [-16.643, 5.734, 13.566], [-2.097, 1.421, 13.652], [-6.271, 1.446, 13.66], [-14.658, 1.602, 13.705], [-10.422, 1.604, 13.696], [-9.534, 3.874, 15.267], [-15.49, 3.877, 15.34], [-4.198, 4.03, 15.57], [-12.507, 4.915, 15.991], [-7.029, 5.213, 16.105], [-12.582, 2.035, 15.956], [-1.307, 5.246, 16.098], [-1.758, 2.354, 16.277], [-6.694, 2.306, 16.312], [-9.676, 2.138, 17.686], [-15.56, 2.121, 17.813], [-4.232, 2.416, 18.101], [-15.269, 5.129, 17.967], [-4.346, 5.409, 18.232], [-9.92, 5.13, 17.84], [-1.395, 3.797, 18.805], [-12.635, 3.58, 18.595], [-7.089, 3.707, 18.854], [-1.57, 0.786, 18.735], [-12.62, 0.664, 18.533], [-7.142, 0.728, 18.78], [-15.5, 3.676, 20.626], [-9.954, 3.613, 20.439], [-4.293, 3.772, 20.83], [-15.529, 0.739, 20.586], [-9.945, 0.691, 20.415], [-4.419, 0.875, 20.885], [-1.551, 2.313, 21.386], [-12.779, 2.182, 21.18], [-7.229, 2.203, 21.445], [-1.669, 5.274, 21.402], [-12.782, 5.119, 21.192], [-7.068, 5.128, 21.43], [-15.557, 2.293, 23.294], [-10.024, 2.13, 23.077], [-4.279, 2.342, 23.562], [-15.762, 5.236, 23.244], [-9.986, 5.115, 22.978], [-4.478, 5.269, 23.545]]}, "structure_relaxed_in_r2scan": {"lattice_angstrom": [[0.0, 5.905, 0.0], [-16.703, 0.0, 0.0], [-3.156, 1.57, 39.793]], "species": ["Cd", "Cd", "Cd", "Cd", "Cd", "Cd", "Cd", "Cd", "Cd", "Cd", "Cd", "Cd", "Cd", "Cd", "Cd", "Cd", "Sb", "Sb", "Sb", "Ga", "Ga", "Ga", "Sb", "As", "As", "As", "As", "Ga", "Ga", "Ga", "Ga", "Ga", "Ga", "Ga", "Ga", "Sb", "Sb", "Sb", "Sb", "As", "Ga", "As", "Ga", "As", "Ga", "As", "Ga", "Ga", "Sb", "Ga", "Sb", "Ga", "Sb", "Ga", "Sb", "As", "Ga", "As", "Ga", "As", "Ga", "As", "Ga", "Ga", "Sb", "Ga", "Sb", "Ga", "Sb", "Ga", "Sb", "As", "Ga", "As", "Ga", "As", "Ga", "As", "Ga", "Ga", "Sb", "Ga", "Sb", "Ga", "Sb", "Ga", "Sb", "As", "As", "As", "As", "Ga", "Ga", "Ga", "Ga", "Ga", "Ga", "Ga", "Ga", "Sb", "Sb", "Sb", "Sb", "As", "As", "As", "As", "Ga", "Ga", "Ga", "Ga", "Ga", "Ga", "Ga", "Ga", "Sb", "Sb", "Sb", "Sb", "Cd", "Cd", "Cd", "Cd", "Cd", "Cd", "Cd", "Cd", "Cd", "Cd", "Cd", "Cd", "Cd", "Cd", "Cd", "Cd", "Cd", "Cd", "Cd", "Cd", "Cd", "Cd", "Cd", "Cd", "Cd", "Cd", "Cd", "Cd", "Cd", "Cd", "Cd", "Cd", "Cd", "Cd", "Cd", "Cd", "Cd", "Cd", "Cd"], "cartesian_positions_angstrom": [[-9.636, 5.067, -15.99], [-4.278, 4.976, -15.814], [-15.232, 2.208, -15.584], [-15.207, 5.202, -15.751], [-3.885, 1.968, -15.588], [-9.448, 2.078, -15.848], [-6.713, 2.224, -14.234], [-11.762, 5.145, -13.979], [-12.337, 2.237, -13.898], [-2.224, 5.577, -13.771], [-6.829, 5.129, -13.957], [-0.365, 3.383, -13.428], [-9.288, 3.702, -13.322], [-14.383, 4.425, -13.077], [-4.287, 3.571, -13.098], [-0.069, 5.827, -11.666], [-2.324, 1.853, -11.777], [-14.591, 1.762, -11.744], [-10.369, 1.575, -11.622], [-4.185, 5.73, -11.456], [-8.465, 5.618, -11.49], [-12.583, 5.93, -11.389], [-6.343, 1.37, -11.547], [-0.028, 4.481, -9.36], [-12.541, 4.469, -9.354], [-4.171, 4.446, -9.32], [-8.384, 4.417, -9.331], [-14.655, 3.113, -9.454], [-10.474, 3.055, -9.422], [-2.074, 3.087, -9.39], [-6.28, 3.079, -9.437], [-16.705, 5.808, -7.289], [-12.546, 5.831, -7.275], [-8.359, 5.814, -7.283], [-4.187, 5.817, -7.266], [-14.629, 1.502, -7.354], [-2.092, 1.469, -7.328], [-10.455, 1.48, -7.32], [-6.272, 1.483, -7.336], [-12.527, 4.429, -5.22], [-14.615, 3.055, -5.22], [-8.351, 4.429, -5.22], [-10.439, 3.055, -5.22], [-4.176, 4.429, -5.22], [-6.264, 3.055, -5.22], [-16.703, 4.429, -5.22], [-2.088, 3.055, -5.22], [-12.527, 5.803, -3.132], [-14.615, 1.476, -3.132], [-8.351, 5.803, -3.132], [-10.439, 1.476, -3.132], [-4.176, 5.803, -3.132], [-6.264, 1.476, -3.132], [-16.703, 5.803, -3.132], [-2.088, 1.476, -3.132], [-12.527, 4.429, -1.044], [-14.615, 3.055, -1.044], [-8.351, 4.429, -1.044], [-10.439, 3.055, -1.044], [-4.176, 4.429, -1.044], [-6.264, 3.055, -1.044], [-16.703, 4.429, -1.044], [-2.088, 3.055, -1.044], [-12.527, 5.803, 1.044], [-14.615, 1.476, 1.044], [-8.351, 5.803, 1.044], [-10.439, 1.476, 1.044], [-4.176, 5.803, 1.044], [-6.264, 1.476, 1.044], [-16.703, 5.803, 1.044], [-2.088, 1.476, 1.044], [-12.527, 4.429, 3.132], [-14.615, 3.055, 3.132], [-8.351, 4.429, 3.132], [-10.439, 3.055, 3.132], [-4.176, 4.429, 3.132], [-6.264, 3.055, 3.132], [-16.703, 4.429, 3.132], [-2.088, 3.055, 3.132], [-12.527, 5.803, 5.22], [-14.615, 1.476, 5.22], [-8.351, 5.803, 5.22], [-10.439, 1.476, 5.22], [-4.176, 5.803, 5.22], [-6.264, 1.476, 5.22], [-16.703, 5.803, 5.22], [-2.088, 1.476, 5.22], [-4.179, 4.42, 7.297], [-16.71, 4.421, 7.293], [-8.35, 4.419, 7.288], [-12.532, 4.42, 7.286], [-14.621, 3.051, 7.311], [-2.095, 3.042, 7.327], [-10.442, 3.054, 7.306], [-6.263, 3.04, 7.328], [-4.181, 5.781, 9.382], [-12.536, 5.81, 9.345], [-8.358, 5.807, 9.349], [-16.712, 5.806, 9.359], [-2.099, 1.464, 9.437], [-6.267, 1.463, 9.438], [-14.62, 1.473, 9.403], [-10.451, 1.473, 9.39], [-4.188, 4.397, 11.457], [-16.693, 4.427, 11.425], [-8.386, 4.428, 11.409], [-12.539, 4.457, 11.429], [-2.077, 3.054, 11.541], [-6.304, 3.06, 11.537], [-14.613, 3.059, 11.493], [-10.465, 3.056, 11.478], [-4.204, 5.675, 13.584], [-8.456, 5.717, 13.527], [-12.557, 5.846, 13.514], [-16.624, 5.705, 13.55], [-2.082, 1.374, 13.642], [-6.294, 1.399, 13.645], [-14.67, 1.617, 13.691], [-10.418, 1.601, 13.658], [-9.434, 3.769, 15.286], [-15.586, 3.801, 15.352], [-4.213, 4.03, 15.647], [-12.495, 4.968, 16.021], [-7.032, 5.233, 16.086], [-12.545, 2.096, 15.883], [-1.298, 5.282, 16.099], [-1.807, 2.393, 16.258], [-6.716, 2.334, 16.275], [-9.628, 2.184, 17.747], [-15.552, 2.185, 17.872], [-4.244, 2.31, 18.122], [-15.296, 5.167, 17.947], [-4.287, 5.323, 18.376], [-9.946, 5.169, 17.798], [-1.425, 3.785, 18.847], [-12.625, 3.619, 18.628], [-7.055, 3.73, 18.857], [-1.558, 0.798, 18.729], [-12.676, 0.7, 18.535], [-7.118, 0.729, 18.761], [-15.467, 3.707, 20.645], [-9.951, 3.635, 20.428], [-4.271, 3.751, 20.881], [-15.512, 0.776, 20.575], [-9.981, 0.718, 20.393], [-4.393, 0.875, 20.959], [-1.522, 2.301, 21.409], [-12.751, 2.17, 21.161], [-7.229, 2.2, 21.397], [-1.617, 5.267, 21.386], [-12.787, 5.122, 21.259], [-7.085, 5.145, 21.421], [-15.527, 2.282, 23.299], [-9.977, 2.16, 23.096], [-4.272, 2.375, 23.554], [-15.75, 5.239, 23.208], [-10.008, 5.14, 22.936], [-4.501, 5.292, 23.557]]}}, {"contact_face": "(10-10)", "contact_strains_percent": [5.6, 2.2], "area_angstrom2": 74.0, "formula": "As18Cd48Ga39Sb21", "electron_barrier_eV": 0.2, "hole_barrier_eV": 0.22, "interface_energy_J_per_m2": 0.46, "k_mesh": [4, 2, 1], "largest_force_eV_per_angstrom": 0.038, "relaxation_settled": true, "thickest_mixed_layer_angstrom": 0.0, "contact_atoms": 48, "contact_atoms_over_3.6_angstrom_from_the_semiconductors": 33, "structure_from_the_learned_potential": {"lattice_angstrom": [[0.0, 5.905, 0.0], [-12.527, 0.0, 0.0], [-4.693, -2.231, 42.306]], "species": ["Cd", "Cd", "Cd", "Cd", "Cd", "Cd", "Cd", "Cd", "Cd", "Cd", "Cd", "Cd", "Ga", "Sb", "Sb", "Ga", "Sb", "Ga", "As", "As", "As", "Ga", "Ga", "Ga", "Ga", "Ga", "Ga", "Sb", "Sb", "Sb", "As", "Ga", "As", "Ga", "As", "Ga", "Ga", "Sb", "Ga", "Sb", "Ga", "Sb", "As", "Ga", "As", "Ga", "As", "Ga", "Ga", "Sb", "Ga", "Sb", "Ga", "Sb", "As", "Ga", "As", "Ga", "As", "Ga", "Ga", "Sb", "Ga", "Sb", "Ga", "Sb", "As", "As", "As", "Ga", "Ga", "Ga", "Ga", "Ga", "Ga", "Sb", "Sb", "Sb", "As", "As", "As", "Ga", "Ga", "Ga", "Ga", "Ga", "Ga", "Sb", "Sb", "Sb", "Cd", "Cd", "Cd", "Cd", "Cd", "Cd", "Cd", "Cd", "Cd", "Cd", "Cd", "Cd", "Cd", "Cd", "Cd", "Cd", "Cd", "Cd", "Cd", "Cd", "Cd", "Cd", "Cd", "Cd", "Cd", "Cd", "Cd", "Cd", "Cd", "Cd", "Cd", "Cd", "Cd", "Cd", "Cd", "Cd"], "cartesian_positions_angstrom": [[-10.946, 3.936, -15.997], [-1.558, 3.921, -15.982], [-4.489, 3.08, -15.967], [-8.019, 3.098, -15.977], [-10.897, 1.364, -14.475], [-1.655, 1.33, -14.483], [-4.752, 5.837, -14.384], [-7.737, 5.841, -14.377], [0.014, 4.411, -13.623], [-6.262, 3.154, -13.738], [-9.503, 3.853, -13.275], [-3.006, 3.845, -13.273], [-8.424, 5.752, -11.501], [-10.43, 1.554, -11.572], [-2.08, 1.554, -11.572], [-4.09, 5.752, -11.503], [-6.256, 1.415, -11.566], [0.008, 5.802, -11.413], [-8.334, 4.43, -9.39], [-4.184, 4.43, -9.391], [0.005, 4.48, -9.323], [-6.259, 3.021, -9.435], [-10.446, 3.104, -9.411], [-2.072, 3.105, -9.411], [-8.345, 5.802, -7.301], [-4.179, 5.801, -7.302], [-12.526, 5.833, -7.259], [-10.429, 1.489, -7.335], [-2.095, 1.489, -7.335], [-6.262, 1.478, -7.315], [-8.351, 4.429, -5.22], [-10.439, 3.055, -5.22], [-4.176, 4.429, -5.22], [-6.264, 3.055, -5.22], [-12.527, 4.429, -5.22], [-2.088, 3.055, -5.22], [-8.351, 5.803, -3.132], [-10.439, 1.476, -3.132], [-4.176, 5.803, -3.132], [-6.264, 1.476, -3.132], [-12.527, 5.803, -3.132], [-2.088, 1.476, -3.132], [-8.351, 4.429, -1.044], [-10.439, 3.055, -1.044], [-4.176, 4.429, -1.044], [-6.264, 3.055, -1.044], [-12.527, 4.429, -1.044], [-2.088, 3.055, -1.044], [-8.351, 5.803, 1.044], [-10.439, 1.476, 1.044], [-4.176, 5.803, 1.044], [-6.264, 1.476, 1.044], [-12.527, 5.803, 1.044], [-2.088, 1.476, 1.044], [-8.351, 4.429, 3.132], [-10.439, 3.055, 3.132], [-4.176, 4.429, 3.132], [-6.264, 3.055, 3.132], [-12.527, 4.429, 3.132], [-2.088, 3.055, 3.132], [-8.351, 5.803, 5.22], [-10.439, 1.476, 5.22], [-4.176, 5.803, 5.22], [-6.264, 1.476, 5.22], [-12.527, 5.803, 5.22], [-2.088, 1.476, 5.22], [-4.176, 4.418, 7.281], [-8.355, 4.418, 7.282], [-0.001, 4.422, 7.293], [-2.086, 3.043, 7.325], [-6.266, 3.041, 7.322], [-10.444, 3.042, 7.325], [-4.175, 5.81, 9.329], [-8.361, 5.81, 9.332], [-12.531, 5.799, 9.359], [-2.086, 1.476, 9.438], [-10.448, 1.476, 9.44], [-6.268, 1.479, 9.432], [-4.164, 4.441, 11.391], [-8.373, 4.443, 11.397], [-12.531, 4.433, 11.442], [-6.269, 3.109, 11.514], [-10.448, 3.058, 11.552], [-2.088, 3.058, 11.551], [-4.204, 5.824, 13.412], [-8.334, 5.824, 13.421], [-12.531, 5.696, 13.567], [-6.266, 1.549, 13.645], [-2.082, 1.502, 13.75], [-10.456, 1.509, 13.759], [-10.976, 4.296, 15.451], [-1.487, 4.247, 15.449], [-7.857, 4.397, 15.559], [-4.625, 4.391, 15.554], [-3.115, 1.818, 16.516], [-9.346, 1.819, 16.506], [-6.239, 1.916, 16.473], [-12.49, 1.734, 16.583], [-12.495, 4.639, 18.068], [-9.484, 4.579, 18.035], [-2.99, 4.563, 18.026], [-6.237, 4.522, 18.02], [-1.564, 1.354, 18.986], [-4.694, 1.189, 18.867], [-7.796, 1.209, 18.876], [-10.896, 1.435, 18.99], [-1.537, 4.196, 20.545], [-4.654, 4.216, 20.472], [-7.824, 4.172, 20.461], [-10.95, 4.244, 20.554], [-3.167, 1.45, 21.386], [-6.247, 1.493, 21.354], [-9.351, 1.32, 21.426], [-12.476, 1.296, 21.432], [-3.132, 4.389, 23.008], [-6.241, 4.408, 22.964], [-9.352, 4.341, 22.98], [-12.513, 4.318, 23.016], [-4.698, 1.229, 23.86], [-7.78, 1.334, 23.844], [-10.933, 1.456, 23.969], [-1.577, 1.351, 23.828], [-4.694, 4.381, 25.509], [-7.839, 4.129, 25.446], [-10.936, 4.279, 25.48], [-1.526, 4.157, 25.482]]}, "structure_relaxed_in_r2scan": {"lattice_angstrom": [[0.0, 5.905, 0.0], [-12.527, 0.0, 0.0], [-4.656, -2.126, 42.53]], "species": ["Cd", "Cd", "Cd", "Cd", "Cd", "Cd", "Cd", "Cd", "Cd", "Cd", "Cd", "Cd", "Ga", "Sb", "Sb", "Ga", "Sb", "Ga", "As", "As", "As", "Ga", "Ga", "Ga", "Ga", "Ga", "Ga", "Sb", "Sb", "Sb", "As", "Ga", "As", "Ga", "As", "Ga", "Ga", "Sb", "Ga", "Sb", "Ga", "Sb", "As", "Ga", "As", "Ga", "As", "Ga", "Ga", "Sb", "Ga", "Sb", "Ga", "Sb", "As", "Ga", "As", "Ga", "As", "Ga", "Ga", "Sb", "Ga", "Sb", "Ga", "Sb", "As", "As", "As", "Ga", "Ga", "Ga", "Ga", "Ga", "Ga", "Sb", "Sb", "Sb", "As", "As", "As", "Ga", "Ga", "Ga", "Ga", "Ga", "Ga", "Sb", "Sb", "Sb", "Cd", "Cd", "Cd", "Cd", "Cd", "Cd", "Cd", "Cd", "Cd", "Cd", "Cd", "Cd", "Cd", "Cd", "Cd", "Cd", "Cd", "Cd", "Cd", "Cd", "Cd", "Cd", "Cd", "Cd", "Cd", "Cd", "Cd", "Cd", "Cd", "Cd", "Cd", "Cd", "Cd", "Cd", "Cd", "Cd"], "cartesian_positions_angstrom": [[-10.923, 3.975, -15.975], [-1.572, 3.958, -16.004], [-4.459, 2.932, -15.883], [-8.066, 2.907, -15.872], [-10.954, 1.325, -14.519], [-1.53, 1.341, -14.524], [-4.796, 5.898, -14.476], [-7.753, 5.865, -14.491], [-0.006, 4.209, -13.515], [-6.258, 3.285, -13.685], [-9.456, 3.853, -13.277], [-3.095, 3.841, -13.3], [-8.451, 5.74, -11.501], [-10.422, 1.597, -11.581], [-2.092, 1.596, -11.593], [-4.07, 5.744, -11.508], [-6.262, 1.411, -11.576], [0.005, 5.814, -11.435], [-8.334, 4.431, -9.375], [-4.188, 4.432, -9.382], [0.004, 4.513, -9.31], [-6.261, 3.012, -9.448], [-10.458, 3.122, -9.404], [-2.063, 3.124, -9.41], [-8.343, 5.805, -7.299], [-4.18, 5.803, -7.302], [-12.527, 5.851, -7.246], [-10.428, 1.493, -7.334], [-2.098, 1.495, -7.338], [-6.261, 1.479, -7.316], [-8.351, 4.429, -5.22], [-10.439, 3.055, -5.22], [-4.176, 4.429, -5.22], [-6.264, 3.055, -5.22], [-12.527, 4.429, -5.22], [-2.088, 3.055, -5.22], [-8.351, 5.803, -3.132], [-10.439, 1.476, -3.132], [-4.176, 5.803, -3.132], [-6.264, 1.476, -3.132], [-12.527, 5.803, -3.132], [-2.088, 1.476, -3.132], [-8.351, 4.429, -1.044], [-10.439, 3.055, -1.044], [-4.176, 4.429, -1.044], [-6.264, 3.055, -1.044], [-12.527, 4.429, -1.044], [-2.088, 3.055, -1.044], [-8.351, 5.803, 1.044], [-10.439, 1.476, 1.044], [-4.176, 5.803, 1.044], [-6.264, 1.476, 1.044], [-12.527, 5.803, 1.044], [-2.088, 1.476, 1.044], [-8.351, 4.429, 3.132], [-10.439, 3.055, 3.132], [-4.176, 4.429, 3.132], [-6.264, 3.055, 3.132], [-12.527, 4.429, 3.132], [-2.088, 3.055, 3.132], [-8.351, 5.803, 5.22], [-10.439, 1.476, 5.22], [-4.176, 5.803, 5.22], [-6.264, 1.476, 5.22], [-12.527, 5.803, 5.22], [-2.088, 1.476, 5.22], [-4.176, 4.42, 7.268], [-8.356, 4.42, 7.268], [-0.001, 4.426, 7.279], [-2.084, 3.053, 7.321], [-6.266, 3.048, 7.322], [-10.447, 3.051, 7.324], [-4.17, 5.829, 9.3], [-8.364, 5.825, 9.303], [-12.53, 5.804, 9.341], [-2.082, 1.485, 9.429], [-10.45, 1.485, 9.435], [-6.269, 1.488, 9.433], [-4.162, 4.478, 11.354], [-8.374, 4.481, 11.361], [-12.531, 4.438, 11.406], [-6.267, 3.153, 11.489], [-10.437, 3.072, 11.548], [-2.1, 3.072, 11.539], [-4.245, 5.796, 13.445], [-8.291, 5.804, 13.452], [-12.543, 5.695, 13.544], [-6.263, 1.623, 13.656], [-2.097, 1.497, 13.743], [-10.455, 1.5, 13.766], [-10.992, 4.139, 15.322], [-1.491, 4.113, 15.306], [-7.846, 4.1, 15.355], [-4.662, 4.11, 15.373], [-3.103, 1.803, 16.594], [-9.344, 1.801, 16.586], [-6.236, 1.845, 16.568], [-12.52, 1.815, 16.725], [-12.483, 4.664, 17.936], [-9.467, 4.651, 17.849], [-3.004, 4.645, 17.835], [-6.274, 4.641, 17.832], [-1.597, 1.117, 19.125], [-4.688, 1.036, 19.022], [-7.776, 1.076, 19.029], [-10.87, 1.202, 19.086], [-1.532, 4.118, 20.438], [-4.69, 4.218, 20.426], [-7.832, 4.079, 20.37], [-10.924, 4.166, 20.481], [-3.154, 1.681, 21.542], [-6.23, 1.671, 21.525], [-9.34, 1.387, 21.574], [-12.454, 1.395, 21.568], [-3.111, 4.515, 22.962], [-6.27, 4.501, 22.973], [-9.318, 4.348, 22.967], [-12.516, 4.288, 22.974], [-4.661, 1.077, 24.023], [-7.784, 1.28, 24.037], [-10.907, 1.598, 24.214], [-1.524, 1.318, 24.024], [-4.658, 4.246, 25.541], [-7.81, 4.18, 25.542], [-10.919, 4.494, 25.477], [-1.522, 4.219, 25.506]]}}, {"contact_face": "(10-10)", "contact_strains_percent": [2.2, -6.1], "area_angstrom2": 49.3, "formula": "As12Cd28Ga25Sb14", "electron_barrier_eV": 0.34, "hole_barrier_eV": 0.07, "interface_energy_J_per_m2": 0.45, "rough_electron_barriers_at_the_semiconductors_upper_and_lower_faces_from_the_field_in_its_middle_eV": [0.23, 0.45], "k_mesh": [4, 4, 1], "largest_force_eV_per_angstrom": 0.067, "relaxation_settled": true, "thickest_mixed_layer_angstrom": 0.2, "contact_atoms": 28, "contact_atoms_over_3.6_angstrom_from_the_semiconductors": 17, "structure_from_the_learned_potential": {"lattice_angstrom": [[0.0, 5.905, 0.0], [-8.351, 0.0, 0.0], [3.048, 0.027, 39.952]], "species": ["Cd", "Cd", "Cd", "Cd", "Cd", "Cd", "Cd", "Cd", "Sb", "Sb", "Ga", "As", "As", "Ga", "Ga", "Ga", "Ga", "Sb", "Sb", "As", "Ga", "As", "Ga", "Ga", "Sb", "Ga", "Sb", "As", "Ga", "As", "Ga", "Ga", "Sb", "Ga", "Sb", "As", "Ga", "As", "Ga", "Ga", "Sb", "Ga", "Sb", "As", "As", "Ga", "Ga", "Ga", "Ga", "Sb", "Sb", "As", "As", "Ga", "Ga", "Ga", "Ga", "Sb", "Sb", "Cd", "Cd", "Cd", "Cd", "Cd", "Cd", "Cd", "Cd", "Cd", "Cd", "Cd", "Cd", "Cd", "Cd", "Cd", "Cd", "Cd", "Cd", "Cd", "Cd"], "cartesian_positions_angstrom": [[-7.279, 2.292, -15.457], [-4.526, 1.385, -15.595], [-1.851, 2.527, -15.165], [-2.393, 5.404, -14.092], [-6.426, 5.424, -13.781], [-4.321, 3.264, -13.322], [-8.47, 3.528, -13.038], [-4.215, 5.761, -11.66], [-2.022, 1.714, -11.722], [-6.374, 1.817, -11.726], [-0.02, 5.836, -11.49], [-4.167, 4.446, -9.368], [-8.341, 4.491, -9.36], [-2.082, 3.085, -9.427], [-6.251, 3.097, -9.395], [-4.172, 5.802, -7.303], [-0.004, 5.826, -7.278], [-2.088, 1.491, -7.332], [-6.262, 1.482, -7.326], [-4.176, 4.429, -5.22], [-6.264, 3.055, -5.22], [-8.351, 4.429, -5.22], [-2.088, 3.055, -5.22], [-4.176, 5.803, -3.132], [-6.264, 1.476, -3.132], [-8.351, 5.803, -3.132], [-2.088, 1.476, -3.132], [-4.176, 4.429, -1.044], [-6.264, 3.055, -1.044], [-8.351, 4.429, -1.044], [-2.088, 3.055, -1.044], [-4.176, 5.803, 1.044], [-6.264, 1.476, 1.044], [-8.351, 5.803, 1.044], [-2.088, 1.476, 1.044], [-4.176, 4.429, 3.132], [-6.264, 3.055, 3.132], [-8.351, 4.429, 3.132], [-2.088, 3.055, 3.132], [-4.176, 5.803, 5.22], [-6.264, 1.476, 5.22], [-8.351, 5.803, 5.22], [-2.088, 1.476, 5.22], [-4.176, 4.418, 7.287], [-8.354, 4.421, 7.292], [-2.089, 3.043, 7.321], [-6.265, 3.046, 7.322], [-0.006, 5.811, 9.352], [-4.18, 5.796, 9.35], [-6.264, 1.472, 9.425], [-2.097, 1.48, 9.434], [-8.343, 4.433, 11.419], [-4.189, 4.43, 11.426], [-6.267, 3.048, 11.534], [-2.081, 3.079, 11.535], [-4.188, 5.848, 13.436], [-8.342, 5.788, 13.477], [-2.083, 1.507, 13.678], [-6.299, 1.542, 13.739], [-7.034, 4.048, 15.266], [-4.155, 4.415, 15.66], [-1.281, 5.052, 15.9], [-2.22, 2.331, 16.424], [-5.33, 1.82, 16.644], [-6.06, 5.129, 17.887], [-3.185, 0.149, 18.12], [-0.156, 0.894, 17.973], [-0.89, 3.685, 18.823], [-3.788, 3.274, 19.047], [-6.57, 2.517, 19.314], [-1.845, -0.03, 20.768], [-4.653, 0.617, 20.722], [-7.357, -0.572, 20.545], [-2.615, 2.771, 21.754], [-5.492, 3.437, 21.97], [0.186, 2.075, 21.754], [-3.434, -0.657, 23.322], [-6.23, 0.142, 23.363], [-0.551, -1.316, 23.208]]}, "structure_relaxed_in_r2scan": {"lattice_angstrom": [[0.0, 5.905, 0.0], [-8.351, 0.0, 0.0], [3.084, -0.078, 40.065]], "species": ["Cd", "Cd", "Cd", "Cd", "Cd", "Cd", "Cd", "Cd", "Sb", "Sb", "Ga", "As", "As", "Ga", "Ga", "Ga", "Ga", "Sb", "Sb", "As", "Ga", "As", "Ga", "Ga", "Sb", "Ga", "Sb", "As", "Ga", "As", "Ga", "Ga", "Sb", "Ga", "Sb", "As", "Ga", "As", "Ga", "Ga", "Sb", "Ga", "Sb", "As", "As", "Ga", "Ga", "Ga", "Ga", "Sb", "Sb", "As", "As", "Ga", "Ga", "Ga", "Ga", "Sb", "Sb", "Cd", "Cd", "Cd", "Cd", "Cd", "Cd", "Cd", "Cd", "Cd", "Cd", "Cd", "Cd", "Cd", "Cd", "Cd", "Cd", "Cd", "Cd", "Cd", "Cd"], "cartesian_positions_angstrom": [[-7.307, 2.284, -15.493], [-4.515, 1.437, -15.635], [-1.867, 2.603, -15.177], [-2.463, 5.471, -14.14], [-6.278, 5.39, -13.799], [-4.234, 3.212, -13.252], [-8.456, 3.558, -13.089], [-4.203, 5.78, -11.602], [-2.007, 1.718, -11.708], [-6.406, 1.822, -11.773], [-0.008, 5.794, -11.501], [-4.174, 4.419, -9.344], [-8.354, 4.484, -9.339], [-2.078, 3.061, -9.41], [-6.274, 3.09, -9.403], [-4.174, 5.803, -7.299], [-0.002, 5.829, -7.268], [-2.09, 1.482, -7.317], [-6.263, 1.477, -7.331], [-4.176, 4.429, -5.22], [-6.264, 3.055, -5.22], [-8.351, 4.429, -5.22], [-2.088, 3.055, -5.22], [-4.176, 5.803, -3.132], [-6.264, 1.476, -3.132], [-8.351, 5.803, -3.132], [-2.088, 1.476, -3.132], [-4.176, 4.429, -1.044], [-6.264, 3.055, -1.044], [-8.351, 4.429, -1.044], [-2.088, 3.055, -1.044], [-4.176, 5.803, 1.044], [-6.264, 1.476, 1.044], [-8.351, 5.803, 1.044], [-2.088, 1.476, 1.044], [-4.176, 4.429, 3.132], [-6.264, 3.055, 3.132], [-8.351, 4.429, 3.132], [-2.088, 3.055, 3.132], [-4.176, 5.803, 5.22], [-6.264, 1.476, 5.22], [-8.351, 5.803, 5.22], [-2.088, 1.476, 5.22], [-4.173, 4.419, 7.28], [-8.352, 4.422, 7.288], [-2.086, 3.044, 7.326], [-6.263, 3.048, 7.325], [0.002, 5.817, 9.34], [-4.177, 5.805, 9.333], [-6.259, 1.477, 9.436], [-2.09, 1.481, 9.444], [-8.33, 4.444, 11.404], [-4.18, 4.453, 11.402], [-6.246, 3.053, 11.551], [-2.076, 3.102, 11.531], [-4.168, 5.815, 13.466], [-8.351, 5.809, 13.448], [-2.072, 1.534, 13.686], [-6.292, 1.545, 13.781], [-7.008, 4.102, 15.203], [-4.157, 4.333, 15.622], [-1.295, 5.05, 15.825], [-2.283, 2.282, 16.457], [-5.313, 1.778, 16.67], [-6.044, 5.082, 17.847], [-3.164, 0.037, 18.098], [-0.094, 0.932, 17.916], [-0.932, 3.687, 18.9], [-3.828, 3.329, 19.184], [-6.615, 2.608, 19.358], [-1.869, -0.086, 20.761], [-4.625, 0.761, 20.689], [-7.315, -0.506, 20.489], [-2.625, 2.721, 21.844], [-5.518, 3.491, 22.03], [0.169, 2.016, 21.764], [-3.461, -0.664, 23.371], [-6.284, 0.157, 23.3], [-0.552, -1.376, 23.118]]}}], "notes_on_the_results": {"notes": ["at hole barriers under −0.03 eV the Fermi level is inside r²SCAN's own valence band, whose holes may hold the barrier up", "in cell 3 the thin contact has sheared, changed its structure or lost its order, as most atoms in its middle have left its crystal's sites, and the interface energy includes what that gained"]}, "run_times": ["structure search with the learned potential PET-MAD, 3 runs (79 to 158 atoms): 408 to 751 s each on 16 vCPUs (AMD EPYC).", "r²SCAN relaxation in our DFT code, 3 runs (79 to 158 atoms): 105 to 726 s each on 16 vCPUs (AMD EPYC).", "r²SCAN single point in our DFT code (158 atoms): 641 s on 60 vCPUs (Intel Xeon).", "r²SCAN single point in our DFT code, 2 runs (79 to 126 atoms): 113 to 158 s each on 16 vCPUs (AMD EPYC)."]}